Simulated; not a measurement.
{"formula": "Gd4PdGa12", "space_group": "Im-3m", "property": "electric field gradients and quadrupole couplings", "method": {"name": "r²SCAN", "program": "dft", "known_error": "In our tests on 74 crystals, none a known magnet or with a U, 83 quadrupole couplings lay typically 10% from the measured ones, but small ones can be far off, and in four salts with nearly degenerate d orbitals Fe's Mössbauer splittings were mostly 1.6 to 3 times too large."}, "notes": ["Spin–orbit coupling is left out, which can move the gradients at and beside Gd. In our tests it moved some heavy elements' by next to nothing, and Bi's in Bi₂Se₃ by over half.", "The gradients are those of the magnetic state, whose order, uneven filling of the orbitals or slight distortion can give a site a gradient or an asymmetry that the structure's symmetry forbids. An NQR line leaves out the hyperfine field of that order, which would split it.", "The remaining notes are on the crystal's structure and ground state.", "r²SCAN can choose the wrong magnetic order in a metal."], "caution": "Some of these results are doubtful; see the notes after them.", "values": {"sites": null}, "structure": {"cell": {"a": 8.617}, "sites": [["Gd", "8c", 0.25, 0.25, 0.25], ["Pd", "2a", 0, 0, 0], ["Ga", "12d", 0.25, 0, 0.5], ["Ga", "12e", 0.2977, 0, 0]], "relaxed_in": "r²SCAN", "starting_structure": "a calculated one from the Materials Project"}, "ground_state": {"method": "r²SCAN", "program": "dft", "energy_above_hull_meV_per_atom": 0, "magnetic_order": "antiferromagnetic"}, "notes_on_the_results": {"notes": ["The gradients are for atoms at rest. Vzz is the tensor's principal value of largest size, in 10²¹ V/m², and η its asymmetry. C_Q is the size of eQVzz/h, for ⁶⁹Ga, which has spin 3/2 and Q = +171 mb (Stone, IAEA, INDC(NDS)-0833, 2021). A site's number counts its element's sites in the structure's order. None is given as a value, since a gradient at Ga didn't settle.", "At Ga1, Vzz = +6.04 along ⟨100⟩ and η = 0.00, so ⁶⁹Ga has C_Q = 25.0 MHz and its NQR line at 12.5 MHz.", "The gradient at Ga2 didn't settle, since its Vzz of about +0.48 changes by 0.20 on a coarser mesh of k-points.", "By Löwdin's projections, Ga1's p orbital along the axis of Vzz holds 0.59 electrons, and the two across it 0.73 each on average. These counts move charge from anions to cations, so they compare only between sites with like neighbours, and to about 0.03 electron. In our tests an imbalance of under 0.2 electron followed the gradient poorly.", "Vzz at other sites: Gd +7.92, Pd +0.11. Vzz at Pd is unsure, since it changes much with the k-points.", "At another element's site that isn't called unsure, a coarser mesh of k-points may change the gradient by up to a quarter, or by 0.04 × 10²¹ V/m² where it is small."]}, "run_times": {"this_property": ["r²SCAN single point with electric field gradients, 2 runs (17 atoms, spin-polarised): 75 s (7×7×7 k-mesh) and 4.1 min (9×9×9 k-mesh) on 16 vCPUs (Intel Xeon).", "r²SCAN single point (17 atoms, 7×7×7 k-mesh, spin-polarised): 1.9 min on 16 vCPUs (Intel Xeon).", "Together these used 1.9 vCPU-hours."]}}